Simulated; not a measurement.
{"formula": "Ba4YFe3O12", "space_group": "P-1", "property": "electric field gradients and quadrupole couplings", "method": {"name": "r²SCAN+U (U = 2.5 eV on Fe)", "program": "dft", "known_error": "In our tests on 74 crystals, none a known magnet or with a U, 83 quadrupole couplings lay typically 10% from the measured ones, but small ones can be far off, and in four salts with nearly degenerate d orbitals Fe's Mössbauer splittings were mostly 1.6 to 3 times too large."}, "notes": ["The gradients are for atoms at rest. Vzz is the tensor's principal value of largest size. A coupling is the size of eQVzz/h, for the isotope's tabulated quadrupole moment Q (Stone, IAEA, INDC(NDS)-0833, 2021). A site's number counts its element's sites in the structure's order.", "The gradients are those of the magnetic state, whose order, uneven filling of the orbitals or slight distortion can give a site a gradient or an asymmetry that the structure's symmetry forbids. Where it makes a site's atoms differ, the largest is given. An NQR line leaves out the hyperfine field of that order, which would split it.", "The remaining notes are on the crystal's structure and ground state.", "In our tests on oxides, the gap in r²SCAN with a U missed measured ones by 0.5 eV on average, and was about as often too wide as too narrow.", "r²SCAN+U can choose the wrong magnetic order, or give one to a crystal that really has none."], "caution": "The crystal's structure or ground state is in some doubt; see the notes after the results.", "values": {"sites": {"Ba1": {"Vzz_1e21_V_per_m2": 2.63, "asymmetry": 0.47, "isotope": "137Ba", "quadrupole_coupling_size_MHz": 15.0, "highest_NQR_line_MHz": 7.78}, "Ba2": {"Vzz_1e21_V_per_m2": 6.04, "asymmetry": 0.68, "isotope": "137Ba", "quadrupole_coupling_size_MHz": 34.5, "highest_NQR_line_MHz": 18.5}, "Y": {"Vzz_1e21_V_per_m2": -6.17, "asymmetry": 0.19}, "Fe1": {"Vzz_1e21_V_per_m2": -2.75, "asymmetry": 0.37}, "Fe2": {"Vzz_1e21_V_per_m2": -2.96, "asymmetry": 0.11}, "O1": {"Vzz_1e21_V_per_m2": -9.6, "asymmetry": 0.36, "Vzz_axis": "at 89° to its shortest bond (to Fe)", "isotope": "17O", "quadrupole_coupling_size_MHz": 5.94, "highest_NQR_line_MHz": 1.74}, "O2": {"Vzz_1e21_V_per_m2": 2.56, "asymmetry": 0.51, "Vzz_axis": "towards a neighbouring Fe", "isotope": "17O", "quadrupole_coupling_size_MHz": 1.58, "highest_NQR_line_MHz": 0.455}, "O3": {"Vzz_1e21_V_per_m2": 7.26, "asymmetry": 0.23, "Vzz_axis": "towards a neighbouring Fe", "isotope": "17O", "quadrupole_coupling_size_MHz": 4.49, "highest_NQR_line_MHz": 1.33}, "O4": {"Vzz_1e21_V_per_m2": 7.28, "asymmetry": 0.22, "Vzz_axis": "towards a neighbouring Fe", "isotope": "17O", "quadrupole_coupling_size_MHz": 4.51, "highest_NQR_line_MHz": 1.34}, "O5": {"Vzz_1e21_V_per_m2": 9.11, "asymmetry": 0.22, "Vzz_axis": "towards a neighbouring Fe", "isotope": "17O", "quadrupole_coupling_size_MHz": 5.64, "highest_NQR_line_MHz": 1.68}, "O6": {"Vzz_1e21_V_per_m2": -9.62, "asymmetry": 0.36, "Vzz_axis": "at 89° to its shortest bond (to Fe)", "isotope": "17O", "quadrupole_coupling_size_MHz": 5.95, "highest_NQR_line_MHz": 1.74}}}, "structure": {"cell": {"a": 5.772, "b": 5.874, "c": 10.045, "alpha": 74.78, "beta": 89.45, "gamma": 60.61}, "sites": [["Ba", "2i", 0.1331, 0.7341, 0.3931], ["Ba", "2i", 0.2936, 0.4172, 0.8506], ["Y", "1a", 0, 0, 0], ["Fe", "1f", 0.5, 0, 0.5], ["Fe", "2i", 0.3938, 0.2045, 0.228], ["O", "2i", 0.177, 0.2074, 0.3784], ["O", "2i", 0.1942, 0.5941, 0.1536], ["O", "2i", 0.2052, 0.1207, 0.128], ["O", "2i", 0.3434, 0.8691, 0.8802], ["O", "2i", 0.3816, 0.2383, 0.6077], ["O", "2i", 0.3898, 0.7885, 0.6267]], "relaxed_in": "r²SCAN+U (U = 2.5 eV on Fe)", "starting_structure": "a guess, made by putting other elements into another crystal's structure, and relaxing or resizing it with learned potentials"}, "ground_state": {"method": "r²SCAN+U", "program": "dft", "energy_above_hull_meV_per_atom": 9, "magnetic_order": "antiferromagnetic"}, "notes_on_the_results": {"notes": ["By Löwdin's projections, O1's p orbital along the axis of Vzz holds 1.78 electrons, and the two across it 1.57 each on average; O5's p orbital along the axis of Vzz holds 1.50 electrons, and the two across it 1.73 each on average; O6's p orbital along the axis of Vzz holds 1.79 electrons, and the two across it 1.57 each on average. These counts move charge from anions to cations, so they compare only between sites with like neighbours, and to about 0.03 electron. In our tests such counts followed large changes of a gradient, but not always those of about 10%.", "The remaining notes are on the crystal's structure and ground state.", "The crystal's relaxation began in space group R-3m with 20 atoms in the primitive cell, and didn't keep that symmetry.", "In rougher runs, whose k-points may differ, another magnetic order lies only 1.7 meV per Fe above the one that is given, and has a gap in r²SCAN+U that is about 0.4 eV wider.", "The electrons with a U may settle in several states, and this is the lowest that a search found in this cell."]}, "run_times": {"this_property": ["r²SCAN+U single point with electric field gradients (40 atoms, 90 k-points, spin-polarised): 2.0 min on 16 vCPUs (AMD EPYC).", "r²SCAN+U single point (40 atoms, 90 k-points, spin-polarised): 2.2 min on 16 vCPUs (AMD EPYC).", "Together these used 68 vCPU-minutes."]}}